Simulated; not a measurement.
{"formula": "Sc3PdAl3Sn2", "space_group": "P-62m", "property": "Mössbauer parameters", "of": {"nucleus": "119Sn"}, "method": {"name": "r²SCAN", "program": "dft", "known_error": "In our tests its isomer shifts missed 27 measured ones by 0.12 mm/s on average, and its splittings were typically a quarter off, and too large for tin(II)."}, "notes": ["The parameters are for atoms at rest. Velocities are for the γ ray of 23.87 keV. The splitting has the sign of eQVzz, for the excited level's tabulated quadrupole moment Q of −132 mb (Stone, IAEA, INDC(NDS)-0833, 2021).", "The isomer shift is against CaSnO₃ or SnO₂, from the density at the nucleus by a straight line that is fitted to the measured shifts of 27 sites. How well it ranks similar crystals hasn't been tested.", "Spin–orbit coupling is left out, which can move the gradients at and beside Sn. In our tests it moved some heavy elements' by next to nothing, and Bi's in Bi₂Se₃ by over half."], "structure": {"cell": {"a": 6.99, "c": 4.164}, "sites": [["Sc", "3f", 0.4012, 0, 0], ["Pd", "1a", 0, 0, 0], ["Al", "3g", 0.7725, 0, 0.5], ["Sn", "2d", "1/3", "2/3", 0.5]], "relaxed_in": "r²SCAN", "starting_structure": "a calculated one from the Alexandria database"}, "values": {"sites": {"Sn": {"isomer_shift_mm_per_s": 1.71, "quadrupole_splitting_mm_per_s": 0.94, "Vzz_1e21_V_per_m2": -11.3, "asymmetry": 0, "Vzz_axis": "along c"}}}, "ground_state": {"method": "r²SCAN", "program": "dft", "energy_above_hull_meV_per_atom": 24, "magnetic_order": "none"}, "notes_on_the_results": {"notes": ["By Löwdin's projections, Sn's valence shell holds 1.27 s and 3.22 p electrons, of which the p orbital along the axis of Vzz holds 1.21 electrons, and the two across it 1.00 each on average. These counts move charge from anions to cations, so they compare only between sites with like neighbours, and to about 0.03 electron. In our tests such counts followed large changes of a gradient, but not always those of about 10%. In a few test crystals an s electron was worth about +3.6 mm/s of shift, and a p electron −0.4."]}, "run_times": {"this_property": ["r²SCAN single point with electric field gradients (9 atoms, 2,880 k-points): 18 s on 16 vCPUs (AMD EPYC).", "r²SCAN single point with electric field gradients (9 atoms, 1,215 k-points): 27 s on 4 vCPUs (AMD EPYC).", "r²SCAN single point (9 atoms, 588 k-points): 27 s on 4 vCPUs (AMD EPYC).", "Together these used 8.4 vCPU-minutes."]}}